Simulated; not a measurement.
{"subject": "Diffusion of one Fe adatom at a close-packed step of Fe(110)", "series": ["Adatoms at a close-packed step of Fe(110), in which the adatom changes", "Fe adatoms at a close-packed step of metals' bcc (110) faces, in which the substrate's metal changes", "Metals' own adatoms at a close-packed step of metals' bcc (110) faces, in which the metal changes"], "substrate": "The cell has Fe₈₀ and one adatom, in 9.91 × 10.70 Å at 90°, and is 24.0 Å high. It was cut from the bcc crystal (a = 2.861 Å in RPBE), with close-packed rows along x, and its lowest 40 atoms are held. The slab is the vicinal (5 4 1) face, whose straight steps have no kinks and lie only four or five rows apart. In RPBE the slab's moments of over 0.3 μB are all parallel. The clean slab was relaxed in each semilocal method, also from one random shake, which found nothing lower by over 0.02 eV. No other reconstruction was tried, whatever the real face does.", "method": {"RPBE": "Plane-wave PAW in the DFT code, with a cutoff of 420 eV (the middle of a smooth one), 3 × 3 k-points centred on Γ, Gaussian smearing of 0.15 eV extrapolated to zero, and a dipole correction. Spin is collinear, with a free moment. Each site and saddle is converged to 0.03 eV/Å on DFT's own forces, and each saddle's DFT curvature along its path is negative or nearly zero, unless a doubt says otherwise. Forces had an SCF tolerance of 1e-6 eV an atom, which is looser than the default. Each energy had the default, and the program's search for lower electronic states. In a magnetic slab that search keeps the order of the slab's moments.", "r²SCAN+rVV10": "Converged in the same way at its own lattice constant (-0.2%), with a cutoff of 510 eV. Its points began at RPBE's, and it had no search of its own for other sites or paths.", "search": "The learned potential PET-OMat-S v1.0.0, corrected to this case's 28 RPBE points, proposed the structures. From 20 unlike places it found 4 sites and traced 5 paths between sites, and 1 exchange with one surface atom, of which DFT followed the lowest if it came within about 0.6 eV of the hops. Every energy here is DFT's, but which sites a saddle joins, and the stability of each point in other directions, rest on that corrected potential.", "left_out": "The energies have no zero-point or thermal part, and no spin–orbit coupling. The cell is neutral, and the surface has no defects but those named."}, "known_errors": ["Against 5 measured barriers along steps, r²SCAN+rVV10's median error is 35% (0.27 eV), and against 10 measured Ehrlich–Schwoebel barriers it is 0.15 eV (120% of their mean size), with 0.68 eV the worst. PBEsol's are 39% and 136%, and RPBE's 30% and 98%. Always guessing the median measured value would err by 18% and 0.05 eV (44%), so both miss our marks. It was noticed afterwards that one measured descent probably counts from a trap at the step's brink. Counted so, r²SCAN+rVV10's median error falls to 0.10 eV (85%), which still misses. Real steps have kinks, at which descent can be easier. On flat faces, mostly of metals, r²SCAN+rVV10's barriers have a median error of 26% against 87 measurements, which misses our mark of 20%.", "Against 26 measured adsorption energies of metal atoms, nearly all on metals, r²SCAN+rVV10's median error is 26% (0.53 eV; always guessing the measured median gives 15%), and it binds too strongly in 21. That misses our mark of 10%.", "A harder search from other starts, begun on another potential, was made for 7 random cases of this sort (1 slower one had not ended, and may do worse). It changed none of 27 barriers by over 0.03 eV, and 1 more had a value in only one of the searches. Rearranged structures are only met by chance, and it met one over 0.1 eV below the usual search's lowest in none of those cases.", "In 4 random cases at steps, one more layer with a finer k-mesh and more vacuum changed barriers by a mean of 0.02 eV (4% of their mean size) and at most 0.05 eV, and adsorption energies by a mean of 0.01 eV (1% or less of their mean size) and at most 0.01 eV. It changed one case's Ehrlich–Schwoebel barriers by more, from +0.09 to -0.06 eV by a hop, and from -0.07 to -0.16 by exchange. Wider terraces weren't tried. "], "meanings": "An adsorption energy is from the clean slab and the free atom, and is negative where the atom binds. The terrace's hop runs along the step, between the first and second rows behind the edge's own. A barrier for descending counts from the lowest site at the brink, or from the terrace's if the brink has none. An Ehrlich–Schwoebel barrier is the descent's saddle less that of the terrace's hop. In an exchange the adatom takes the place of an atom of the edge, and pushes it out to the step's foot. Exchange on the terrace and along the foot isn't covered, though on some (100) faces it is the terrace's easier move.", "energies_eV": {"barrier for hopping on the terrace": {"RPBE": 0.218, "r²SCAN+rVV10": 0.277}, "barrier for hopping along the step's foot": {"RPBE": 0.266, "r²SCAN+rVV10": 0.291}, "barrier for descending by a hop": {"RPBE": 1.037, "r²SCAN+rVV10": 1.231}, "Ehrlich–Schwoebel barrier, by a hop": {"RPBE": 1.018, "r²SCAN+rVV10": 1.318}, "barrier for descending by exchange": {"RPBE": 0.257, "r²SCAN+rVV10": 0.254}, "Ehrlich–Schwoebel barrier, by exchange": {"RPBE": 0.238, "r²SCAN+rVV10": 0.342}, "energy at the step's foot, from the terrace": {"RPBE": -0.566, "r²SCAN+rVV10": -0.486}, "adsorption energy at the step's foot": {"RPBE": -4.094, "r²SCAN+rVV10": -4.737}}, "rates_per_second": {"about": "At 25, 100, 250 and 400 °C, for crossing one copy of that saddle from the site that its barrier counts from, by transition-state theory with no tunnelling or recrossing. Every method takes RPBE's prefactors, which treat the adatom alone, on a held slab, as a quantum harmonic oscillator. The prefactors haven't been checked against measurements, and an error of 0.1 eV in a barrier changes a rate 49-fold at 25 °C and 5.6-fold at 400 °C.", "hopping on the terrace": {"prefactor": "1.8e12, 1.8e12, 1.8e12, 1.8e12 (from vibrations of 2.2, 2.8 and 6.0 THz at the site, and 3.2 and 6.4 THz across the saddle)", "RPBE": "3.8e8, 2.1e9, 1.5e10, 4.3e10", "r²SCAN+rVV10": "3.8e7, 3.3e8, 3.9e9, 1.5e10"}, "hopping along the step's foot": {"prefactor": "2.9e12, 2.9e12, 2.9e12, 2.9e12 (from vibrations of 2.8, 4.6 and 5.9 THz at the site, and 4.5 and 5.9 THz across the saddle)", "RPBE": "9.2e7, 7.3e8, 7.8e9, 2.9e10", "r²SCAN+rVV10": "3.5e7, 3.4e8, 4.5e9, 1.9e10"}, "descending by a hop": {"prefactor": "2.6e12, 2.6e12, 2.6e12, 2.6e12 (from vibrations of 2.0, 3.0 and 6.2 THz at the site, and 2.4 and 6.0 THz across the saddle)", "RPBE": "7.8e-6, 2.6e-2, 2.7e2, 4.5e4", "r²SCAN+rVV10": "4.1e-9, 6.2e-5, 3.6e0, 1.6e3"}, "descending by exchange": {"prefactor": "1.8e12, 1.8e12, 1.8e12, 1.8e12 (assumed to be that for hopping on the terrace, so these rates may be tenfold off or more)", "RPBE": "8.3e7, 6.2e8, 6.1e9, 2.2e10", "r²SCAN+rVV10": "9.3e7, 6.8e8, 6.5e9, 2.3e10"}}, "sites_and_saddles_in_RPBE": {"terrace site": {"nearest_neighbours_A": "1 Fe at 2.32, 1 Fe at 2.35, 1 Fe at 2.60, 1 Fe at 2.67", "distance_beyond_the_edge's_row_A": -3.55, "height_over_the_edge's_row_A": 1.8, "most_displaced_atom_of_the_slab": "Fe, by 0.10 Å", "adatom's_Bader_charge_e": 0.08, "adatom's_Hirshfeld_moment_muB_along_the_top_layer's": 3.23, "change_in_the_work_function_eV": -0.28, "atoms_around_the_adatom_A": "Fe 0.00 0.00 0.00; Fe 0.86 0.79 -2.01; Fe -0.82 -1.58 -1.54; Fe -1.62 0.75 -1.89; Fe 1.65 -1.51 -1.45; Fe 0.00 -0.75 -3.74; Fe -0.01 3.09 -2.27; Fe 3.31 0.76 -1.89; Fe -3.27 -1.52 -1.45; Fe 0.15 -3.82 -1.07"}, "saddle on the terrace": {"energy_over_the_terrace_site_eV": 0.218, "nearest_neighbours_A": "1 Fe at 2.29, 1 Fe at 2.31", "distance_beyond_the_edge's_row_A": -3.5, "height_over_the_edge's_row_A": 1.86, "most_displaced_atom_of_the_slab": "Fe, by 0.11 Å", "adatom's_Bader_charge_e": 0.11, "adatom's_Hirshfeld_moment_muB_along_the_top_layer's": 3.26, "change_in_the_work_function_eV": -0.3, "adatom's_rough_share_of_the_motion_along_the_path": 0.97, "atoms_around_the_adatom_A": "Fe 0.00 0.00 0.00; Fe -0.45 0.83 -2.09; Fe 0.45 -1.58 -1.62; Fe 1.99 0.77 -1.92; Fe -1.99 -1.46 -1.49; Fe -2.90 0.81 -1.96; Fe 2.89 -1.51 -1.51; Fe 1.23 -0.70 -3.79; Fe -1.26 -0.72 -3.79; Fe 1.21 3.10 -2.35; Fe -1.09 -3.76 -1.17; Fe -1.27 3.15 -2.35"}, "site at the brink": {"energy_over_the_terrace_site_eV": 0.199, "nearest_neighbours_A": "1 Fe at 2.28, 1 Fe at 2.40, 1 Fe at 2.57, 1 Fe at 2.69", "distance_beyond_the_edge's_row_A": -1.31, "height_over_the_edge's_row_A": 1.78, "most_displaced_atom_of_the_slab": "Fe, by 0.15 Å", "adatom's_Bader_charge_e": 0.06, "adatom's_Hirshfeld_moment_muB_along_the_top_layer's": 3.2, "change_in_the_work_function_eV": -0.23, "atoms_around_the_adatom_A": "Fe 0.00 0.00 0.00; Fe 0.80 0.70 -2.02; Fe -0.80 -1.68 -1.51; Fe -1.68 0.64 -1.83; Fe 1.65 -1.55 -1.45; Fe -0.10 2.97 -2.29; Fe 3.25 0.65 -1.84; Fe -0.08 -0.86 -3.71; Fe -3.26 -1.59 -1.48"}, "saddle of the descent by a hop": {"energy_over_the_terrace_site_eV": 1.236, "nearest_neighbours_A": "1 Fe at 2.31, 1 Fe at 2.34", "distance_beyond_the_edge's_row_A": 0.92, "height_over_the_edge's_row_A": 1.66, "most_displaced_atom_of_the_slab": "Fe, by 0.07 Å", "adatom's_Bader_charge_e": 0.11, "adatom's_Hirshfeld_moment_muB_along_the_top_layer's": 3.47, "change_in_the_work_function_eV": -0.26, "adatom's_rough_share_of_the_motion_along_the_path": 0.91, "atoms_around_the_adatom_A": "Fe 0.00 0.00 0.00; Fe -1.22 0.64 -1.86; Fe 1.27 0.63 -1.87; Fe 0.24 -0.95 -3.46; Fe 0.33 2.89 -2.15; Fe -3.68 0.57 -1.76; Fe 3.73 0.57 -1.76"}, "saddle of the descent by exchange": {"energy_over_the_terrace_site_eV": 0.456, "nearest_neighbours_A": "1 Fe at 2.34, 2 Fe at 2.41, 1 Fe at 2.61", "distance_beyond_the_edge's_row_A": -0.95, "height_over_the_edge's_row_A": 1.52, "most_displaced_atom_of_the_slab": "Fe, by 0.81 Å", "adatom's_Bader_charge_e": 0.01, "adatom's_Hirshfeld_moment_muB_along_the_top_layer's": 3.1, "change_in_the_work_function_eV": -0.16, "adatom's_rough_share_of_the_motion_along_the_path": 0.26, "atoms_around_the_adatom_A": "Fe 0.00 0.00 0.00; Fe -0.41 -2.01 -1.13; Fe 1.19 1.14 -1.75; Fe -1.32 1.03 -1.73; Fe 1.98 -1.16 -1.26; Fe -2.77 -1.12 -1.26; Fe 0.26 -0.48 -3.40; Fe 0.26 3.39 -2.11; Fe 3.63 1.06 -1.65; Fe -2.21 -0.45 -3.51"}, "site at the step's foot": {"energy_over_the_terrace_site_eV": -0.566, "nearest_neighbours_A": "1 Fe at 2.35, 1 Fe at 2.43, 1 Fe at 2.47, 1 Fe at 2.67, 1 Fe at 2.70, 1 Fe at 2.80", "distance_beyond_the_edge's_row_A": 2.27, "height_over_the_edge's_row_A": -0.11, "most_displaced_atom_of_the_slab": "Fe, by 0.10 Å", "adatom's_Bader_charge_e": 0.07, "adatom's_Hirshfeld_moment_muB_along_the_top_layer's": 3.12, "change_in_the_work_function_eV": -0.08, "atoms_around_the_adatom_A": "Fe 0.00 0.00 0.00; Fe 0.80 0.75 -2.08; Fe -0.85 -1.59 -1.62; Fe -0.73 2.34 -0.28; Fe -1.70 0.71 -1.92; Fe 1.62 -1.53 -1.53; Fe 1.71 2.19 -0.33; Fe 3.26 0.71 -1.99; Fe -0.02 -0.78 -3.82; Fe -3.20 2.24 -0.31; Fe 0.00 3.05 -2.50; Fe -3.31 -1.54 -1.52; Fe 0.01 -3.85 -1.12"}, "saddle along the step's foot": {"energy_over_the_terrace_site_eV": -0.3, "nearest_neighbours_A": "1 Fe at 2.33, 1 Fe at 2.37, 1 Fe at 2.44", "distance_beyond_the_edge's_row_A": 2.29, "height_over_the_edge's_row_A": -0.06, "most_displaced_atom_of_the_slab": "Fe, by 0.13 Å", "adatom's_Bader_charge_e": 0.09, "adatom's_Hirshfeld_moment_muB_along_the_top_layer's": 3.17, "change_in_the_work_function_eV": -0.1, "adatom's_rough_share_of_the_motion_along_the_path": 0.95, "atoms_around_the_adatom_A": "Fe 0.00 0.00 0.00; Fe -0.58 0.76 -2.12; Fe 0.33 -1.61 -1.71; Fe 0.44 2.37 -0.34; Fe 1.88 0.71 -1.98; Fe -1.99 2.23 -0.35; Fe -2.12 -1.51 -1.57; Fe 2.78 -1.56 -1.56; Fe 2.91 2.27 -0.35; Fe -3.04 0.73 -2.05; Fe 1.14 -0.76 -3.87; Fe 1.16 3.04 -2.55; Fe -1.35 -0.79 -3.86; Fe 1.17 -3.85 -1.17; Fe -1.32 3.07 -2.54"}}, "clean_surface": {"work_function_eV": {"RPBE": 4.31, "r²SCAN+rVV10": 4.61}, "largest_Hirshfeld_moment_of_an_atom_muB": {"RPBE": 3.01, "r²SCAN+rVV10": 3.13}}, "free_atom": {"moment_muB": {"RPBE": 4.0, "r²SCAN+rVV10": 4.0}}, "run_times": ["r²SCAN+rVV10 relaxation of a bulk metal in the DFT code (1 atoms): 10 s on 8 vCPUs (AMD EPYC).", "r²SCAN+rVV10 relaxation of a clean slab (80 atoms): 50 s on one H100.", "RPBE relaxation of a bulk metal in the DFT code (1 atoms): 7 s on 8 vCPUs (AMD EPYC).", "RPBE relaxation of a clean slab, 2 runs (80 atoms): 13 to 34 s each on one H100.", "search for sites and paths on the learned potential PET-OMat-S v1.0.0 (81 atoms): 161 s on 8 vCPUs (AMD EPYC).", "RPBE single points that steer the search in the DFT code, 6 runs (81 atoms): 12 to 15 s each on one H100.", "search for sites and paths on the learned potential PET-OMat-S v1.0.0, corrected to the DFT points so far, 5 runs (81 atoms): 164 to 494 s each on 8 vCPUs (AMD EPYC, Intel Xeon).", "RPBE points that settle a minimum, and its search for lower states, in the DFT code, 3 runs (81 atoms): 29 to 51 s each on one H100.", "RPBE points that settle a saddle, and its search for lower states, in the DFT code, 4 runs (81 atoms): 33 to 38 s each on one H100.", "RPBE single point of a clean slab, with the search for lower states, in the DFT code (80 atoms): 22 s on one H100.", "RPBE states of a free atom in the DFT code (1 atoms): 76 s on 8 vCPUs (AMD EPYC).", "RPBE single points for the adatom's vibrations in the DFT code, 6 runs (81 atoms): 28 to 37 s each on one H100.", "r²SCAN+rVV10 single point of a clean slab, with the search for lower states, in the DFT code (80 atoms): 30 s on one H100.", "r²SCAN+rVV10 states of a free atom in the DFT code (1 atoms): 74 s on 8 vCPUs (AMD EPYC).", "r²SCAN+rVV10 points that settle a minimum, and its search for lower states, in the DFT code, 3 runs (81 atoms): 43 to 62 s each on one H100.", "r²SCAN+rVV10 points that settle a saddle, and its search for lower states, in the DFT code, 4 runs (81 atoms): 50 to 103 s each on one H100."]}